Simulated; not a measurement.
{"formula": "FeCo2", "space_group": "Cmmm", "property": "relaxed structure and formation energy", "method": {"name": "r²SCAN", "program": "dft", "known_error": "On magnetic metals in our tests, it missed measured formation enthalpies by 0.08 eV per atom and volumes by 2% on average. Its competing phases and elements may have used any of our builds. Put on one zero, their energies agreed within 0.13 meV per atom in nine of ten, but about one magnetic run in fifty ended in another state."}, "notes": ["A learned potential took the relaxation's first steps, and DFT finished it. No distortion of lower symmetry was looked for, except any that an order of spins or orbitals brings, so the crystal may be unstable against one.", "The hull is built from a list of measured and predicted phases of these elements, in the same method. Most of those were relaxed by a learned potential and then loosely by DFT, which in a few left the potential's cell as it was.", "In our tests the cohesive energies of 22 transition metals missed by 0.4 eV per atom on average, and a compound carries its elements' errors in proportion.", "The states at the Fermi level are averaged over about 0.1 eV.", "A label such as Co1 counts that element's sites, in the structure's order.", "The formation energy is relative to ferromagnetic bcc Fe and ferromagnetic fcc Co (lower in r²SCAN than its usual form).", "r²SCAN puts the magnetic metals Cr, Fe and Co too low in energy beside many of their compounds, so one that has been made can seem unstable, most of all where that element is among its competing phases. In our tests, the formation energies of CoSb, Co₂P, Zr₂Co, HfCo₂, FeGe, FeSi and Cr₃Si lay about 0.1 to 0.2 eV per atom above measured ones, but those of Pt's alloys with Cr or Fe (CrPt₃, FePt, FePt₃ and Fe₃Pt) lay about as far below.", "r²SCAN can give a metal moments that are too large, or that the real one lacks, and can choose the wrong order."], "structure": {"cell": {"a": 2.811, "b": 12.031, "c": 3.994}, "sites": [["Fe", "4i", 0, 0.3344, 0], ["Co", "2a", 0, 0, 0], ["Co", "2c", 0.5, 0, 0.5], ["Co", "4j", 0, 0.1664, 0.5]], "relaxed_in": "r²SCAN", "before_relaxation": {"source": "a calculated one from the Alexandria database", "space_group": "Cmmm", "cell": {"a": 2.861, "b": 11.972, "c": 3.976}, "sites": [["Fe", "4i", 0, 0.3344, 0], ["Co", "2a", 0, 0, 0], ["Co", "2c", 0.5, 0, 0.5], ["Co", "4j", 0, 0.1662, 0.5]]}}, "values": {"formation_energy_eV_per_atom": -0.103, "energy_above_hull_meV_per_atom": 44, "cohesive_energy_eV_per_atom": 4.81, "band_gap_eV": 0.0, "states_at_fermi_level_per_eV_per_atom": 0.68, "unenhanced_sommerfeld_coefficient_mJ_per_K2_per_mol_of_atoms": 1.6, "density_g_per_cm3": 8.54, "volume_Å3_per_atom": 11.26, "magnetic_order": "ferromagnetic", "kind_of_order_is_decided_in_this_method": true, "net_moment_μB_per_formula_unit": 6.67, "dimensions_of_bonding": 3, "is_polar": false, "nearest_neighbours_Å": {"Co–Co": 2.44, "Fe–Co": 2.44}, "neighbours": {"Fe": "10 Co (6 at 2.44, 2 at 2.82 and 2 at 2.84 Å) and 4 Fe (2 at 2.47 and 2 at 2.81 Å)", "Co1": "4 Fe at 2.44 Å and 10 Co (4 at 2.44, 2 at 2.81 and 4 at 2.83 Å)", "Co2": "10 Co (4 at 2.44, 4 at 2.45 and 2 at 2.81 Å) and 4 Fe at 2.82 Å", "Co3": "6 Fe (4 at 2.44 and 2 at 2.84 Å) and 8 Co (4 at 2.45, 2 at 2.81 and 2 at 2.83 Å)"}, "lowest_mixture_of_other_formulas": [{"formula": "Fe3Co4", "space_group": "I4/mmm", "share_of_atoms": 0.778, "formation_energy_eV_per_atom": -0.189, "structure_is_from": "Alexandria"}, {"formula": "Co", "share_of_atoms": 0.222}], "energy_above_that_mixture_meV_per_atom": 44}, "notes_on_the_results": {"notes": ["Another structure of this formula, one from Alexandria in space group P4/mmm, lies 32 meV per atom below the crystal. That structure has a formation energy of −0.135 eV per atom and 11.3 Å³ per atom, and is listed with 6 atoms in its primitive cell. On its own mesh of k-points, that structure's gap is zero in r²SCAN."]}, "run_times": {"relaxation_and_ground_state": ["The learned potential PET-OMat, first guess at the structure, which DFT may not use (6 atoms): 8 s on 4 vCPUs (AMD EPYC).", "r²SCAN single point, 15 runs (6 atoms): from 13 s (162 k-points, spin-polarised) to 57 s (1,280 k-points, spin-polarised) on 4 vCPUs (Intel Xeon), summing to 8.9 min.", "r²SCAN single point, 21 runs (spin-polarised): from 9 s (12 atoms, 375 k-points, light settings) to 42 s (12 atoms, 486 k-points, light settings) on 16 vCPUs (Intel Xeon), summing to 8.4 min.", "r²SCAN relaxation, 4 runs (spin-polarised): from 15 s (6 atoms, 560 k-points, 6 steps) to 69 s (24 atoms, 140 k-points, 10 steps) on 16 vCPUs (Intel Xeon), summing to 3.0 min.", "r²SCAN single point with band energies (6 atoms, 1,280 k-points, bands at 561 k-points, spin-polarised): 26 s on 16 vCPUs (Intel Xeon).", "Together these used 3.8 vCPU-hours."]}}